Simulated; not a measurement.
{"material": "amorphous Y₀.₉B₀.₁O₁.₅ on GaN", "family": "amorphous insulators on GaN and silicon carbide", "design": {"channel": "GaN", "host": "Y", "guest": "B", "share": 0.1, "nitrogen": 0}, "what": "one periodic stack of amorphous Y₀.₉B₀.₁O₁.₅ and GaN(0001), with two interfaces", "formula": "Ga120Y38B4H18N120O72", "method": "Quenched from the melt with the learned potential PET-MAD, and partly relaxed in r²SCAN with the channel's inner planes held. The barriers use this stack's line-up, HSE06 edges for the channel, and dielectric-dependent PBE0 edges for the vibrating glass. The channel is two mirrored halves, whose backs are capped with hydrogen and face each other across a gap.", "check_against_measurements": {"summary": "Barriers for holes were compared with 18 photoemission values from three groups, mostly of simple oxides on GaN. A change of insulator within one group's values was 0.63 eV off, against 1.03 eV for predicting no change, but among the metal oxides alone it was hardly better than predicting no change. Barriers for electrons failed the same check (1.6 eV off, no better than no change), and oxynitrides, the interface's own dipole and the other properties are unchecked.", "properties": {"barrier for holes": {"bar": "missed, with an error in a change of 0.63 eV, where 0.5 was allowed and predicting no change gives 1.03", "least_change_taken_as_resolved": "0.65 eV"}}, "failed": {"barrier for electrons": "an error in a change of 1.63 eV, against a bar of 0.50 and 1.60 for predicting no change"}}, "known_limit": "Against 12 measured cases on GaN and SiC, ten of this method's conduction edges were within about 0.8 eV, as often high as low. MgO's was about 3 eV too low, and that of an oxide of Al and Ti 1.5 eV too high. So a change in the barrier for electrons between insulators was no better than predicting none.", "caveats": ["By our own rule, a cell is partly crystallised if its cations' strongest Bragg peak is over half a perfect crystal's. Glassy ones have 0.15 to 0.4 of it, and some lie between.", "The hybrid's gaps of these glasses can miss those of real films by about 2 eV either way. Silica's is 9.9 eV against a measured 8.9 (Afanas'ev and Stesmans, 2000), and MgO's barriers on GaN are 2.3 eV for holes and 0.1 for electrons, against a measured 1.2 and 2.8 (Supardan and colleagues, 2019)."], "quench_ps": 13.8, "partly_crystallised": false, "strongest_bragg_peak_of_the_cations": 0.309, "barriers_ev": {"electrons": 1.598, "holes": 1.195}, "r2scan_gap_at_one_k_point_ev": 1.515, "largest_force_left_ev_angstrom": 0.351, "structure_from_learned_potential": {"lattice_angstrom": [[9.567, 5.524, 0.0], [-9.567, 5.524, 0.0], [0.0, 0.0, 47.326]], "sites_fractional": [["Ga", 0.0047, 0.5163, 0.5916], ["Ga", 0.1694, 0.8412, 0.5929], ["Ga", 0.9956, 0.996, 0.5944], ["Ga", 0.1618, 0.3287, 0.5934], ["Ga", 0.3337, 0.6735, 0.5944], ["Ga", 0.3361, 0.1724, 0.5907], ["Ga", 0.4939, 0.4991, 0.5931], ["Ga", 0.6629, 0.8344, 0.5953], ["Ga", 0.5058, 0.0124, 0.5952], ["Ga", 0.675, 0.3409, 0.5935], ["Ga", 0.824, 0.6643, 0.591], ["Ga", 0.8359, 0.1743, 0.5951], ["N", 0.1726, 0.6773, 0.5787], ["N", 0.337, 0.0048, 0.5793], ["N", 0.1621, 0.1628, 0.5792], ["N", 0.3275, 0.5016, 0.5801], ["N", 0.501, 0.8409, 0.5811], ["N", 0.5062, 0.3395, 0.5791], ["N", 0.6592, 0.669, 0.5791], ["N", 0.8319, 0.0034, 0.5814], ["N", 0.671, 0.1722, 0.5799], ["N", 0.8341, 0.5045, 0.5779], ["N", 0.9973, 0.8323, 0.5798], ["N", 0.0002, 0.3413, 0.5805], ["Ga", 0.1681, 0.6682, 0.5379], ["Ga", 0.3344, 0.0001, 0.5381], ["Ga", 0.1655, 0.1658, 0.538], ["Ga", 0.3323, 0.5004, 0.5386], ["Ga", 0.5003, 0.8346, 0.5392], ["Ga", 0.5018, 0.3348, 0.538], ["Ga", 0.6651, 0.6672, 0.5381], ["Ga", 0.8329, 0.0004, 0.5392], ["Ga", 0.6672, 0.167, 0.5386], ["Ga", 0.833, 0.5, 0.5374], ["Ga", 0.0001, 0.8335, 0.5382], ["Ga", 0.9997, 0.334, 0.5387], ["N", 0.0, 0.5, 0.5245], ["N", 0.1667, 0.8333, 0.5245], ["N", 0.0, 0.0, 0.5245], ["N", 0.1667, 0.3333, 0.5245], ["N", 0.3333, 0.6667, 0.5245], ["N", 0.3333, 0.1667, 0.5245], ["N", 0.5, 0.5, 0.5245], ["N", 0.6667, 0.8333, 0.5245], ["N", 0.5, 0.0, 0.5245], ["N", 0.6667, 0.3333, 0.5245], ["N", 0.8333, 0.6667, 0.5245], ["N", 0.8333, 0.1667, 0.5245], ["Ga", 0.0, 0.5, 0.4831], ["Ga", 0.1667, 0.8333, 0.4831], ["Ga", 0.0, 0.0, 0.4831], ["Ga", 0.1667, 0.3333, 0.4831], ["Ga", 0.3333, 0.6667, 0.4831], ["Ga", 0.3333, 0.1667, 0.4831], ["Ga", 0.5, 0.5, 0.4831], ["Ga", 0.6667, 0.8333, 0.4831], ["Ga", 0.5, 0.0, 0.4831], ["Ga", 0.6667, 0.3333, 0.4831], ["Ga", 0.8333, 0.6667, 0.4831], ["Ga", 0.8333, 0.1667, 0.4831], ["N", 0.1667, 0.6667, 0.4696], ["N", 0.3333, 1.0, 0.4696], ["N", 0.1667, 0.1667, 0.4696], ["N", 0.3333, 0.5, 0.4696], ["N", 0.5, 0.8333, 0.4696], ["N", 0.5, 0.3333, 0.4696], ["N", 0.6667, 0.6667, 0.4696], ["N", 0.8333, 1.0, 0.4696], ["N", 0.6667, 0.1667, 0.4696], ["N", 0.8333, 0.5, 0.4696], ["N", 0.0, 0.8333, 0.4696], ["N", 1.0, 0.3333, 0.4696], ["Ga", 0.1667, 0.6667, 0.4282], ["Ga", 0.3333, 1.0, 0.4282], ["Ga", 0.1667, 0.1667, 0.4282], ["Ga", 0.3333, 0.5, 0.4282], ["Ga", 0.5, 0.8333, 0.4282], ["Ga", 0.5, 0.3333, 0.4282], ["Ga", 0.6667, 0.6667, 0.4282], ["Ga", 0.8333, 1.0, 0.4282], ["Ga", 0.6667, 0.1667, 0.4282], ["Ga", 0.8333, 0.5, 0.4282], ["Ga", 0.0, 0.8333, 0.4282], ["Ga", 1.0, 0.3333, 0.4282], ["N", 0.0, 0.5, 0.4147], ["N", 0.1667, 0.8333, 0.4147], ["N", 0.0, 0.0, 0.4147], ["N", 0.1667, 0.3333, 0.4147], ["N", 0.3333, 0.6667, 0.4147], ["N", 0.3333, 0.1667, 0.4147], ["N", 0.5, 0.5, 0.4147], ["N", 0.6667, 0.8333, 0.4147], ["N", 0.5, 0.0, 0.4147], ["N", 0.6667, 0.3333, 0.4147], ["N", 0.8333, 0.6667, 0.4147], ["N", 0.8333, 0.1667, 0.4147], ["Ga", 0.0, 0.5, 0.3733], ["Ga", 0.1667, 0.8333, 0.3733], ["Ga", 0.0, 0.0, 0.3733], ["Ga", 0.1667, 0.3333, 0.3733], ["Ga", 0.3333, 0.6667, 0.3733], ["Ga", 0.3333, 0.1667, 0.3733], ["Ga", 0.5, 0.5, 0.3733], ["Ga", 0.6667, 0.8333, 0.3733], ["Ga", 0.5, 0.0, 0.3733], ["Ga", 0.6667, 0.3333, 0.3733], ["Ga", 0.8333, 0.6667, 0.3733], ["Ga", 0.8333, 0.1667, 0.3733], ["N", 0.1667, 0.6667, 0.3598], ["N", 0.3333, 1.0, 0.3598], ["N", 0.1667, 0.1667, 0.3598], ["N", 0.3333, 0.5, 0.3598], ["N", 0.5, 0.8333, 0.3598], ["N", 0.5, 0.3333, 0.3598], ["N", 0.6667, 0.6667, 0.3598], ["N", 0.8333, 1.0, 0.3598], ["N", 0.6667, 0.1667, 0.3598], ["N", 0.8333, 0.5, 0.3598], ["N", 0.0, 0.8333, 0.3598], ["N", 1.0, 0.3333, 0.3598], ["H", 0.3333, 1.0, 0.3383], ["H", 0.1667, 0.1667, 0.3383], ["H", 0.3333, 0.5, 0.3383], ["H", 0.5, 0.8333, 0.3383], ["H", 0.6667, 0.6667, 0.3383], ["H", 0.6667, 0.1667, 0.3383], ["H", 0.8333, 0.5, 0.3383], ["H", 0.0, 0.8333, 0.3383], ["H", 1.0, 0.3333, 0.3383], ["Ga", 0.001, 0.4993, 0.9984], ["Ga", 0.1683, 0.8289, 0.9972], ["Ga", 0.0025, 0.9997, 0.9977], ["Ga", 0.1648, 0.33, 0.0027], ["Ga", 0.3275, 0.654, 0.9998], ["Ga", 0.3313, 0.1657, 0.002], ["Ga", 0.5066, 0.5054, 0.0005], ["Ga", 0.671, 0.8356, 0.9972], ["Ga", 0.4992, 0.9974, 0.0065], ["Ga", 0.6664, 0.3306, 0.9972], ["Ga", 0.8349, 0.6662, 0.0067], ["Ga", 0.8374, 0.1608, 0.9986], ["N", 0.1675, 0.6642, 0.013], ["N", 0.3314, 0.996, 0.014], ["N", 0.1639, 0.1629, 0.0147], ["N", 0.3368, 0.4974, 0.0149], ["N", 0.4971, 0.8268, 0.0118], ["N", 0.5038, 0.3345, 0.0132], ["N", 0.6711, 0.6725, 0.0144], ["N", 0.8349, 0.9961, 0.0134], ["N", 0.6686, 0.165, 0.0127], ["N", 0.8315, 0.4961, 0.0131], ["N", 0.0047, 0.8322, 0.013], ["N", 0.9968, 0.3322, 0.0138], ["Ga", 0.1666, 0.6664, 0.0542], ["Ga", 0.3315, 0.9991, 0.0555], ["Ga", 0.1655, 0.1658, 0.0552], ["Ga", 0.3338, 0.4996, 0.0554], ["Ga", 0.4998, 0.8305, 0.0548], ["Ga", 0.5012, 0.334, 0.0544], ["Ga", 0.6661, 0.6678, 0.0556], ["Ga", 0.8339, 0.9995, 0.0541], ["Ga", 0.6691, 0.1685, 0.0548], ["Ga", 0.8332, 0.4979, 0.055], ["Ga", 0.0025, 0.8355, 0.0549], ["Ga", 0.9992, 0.3333, 0.0547], ["N", 0.0, 0.5, 0.0684], ["N", 0.1667, 0.8333, 0.0684], ["N", 0.0, 0.0, 0.0684], ["N", 0.1667, 0.3333, 0.0684], ["N", 0.3333, 0.6667, 0.0684], ["N", 0.3333, 0.1667, 0.0684], ["N", 0.5, 0.5, 0.0684], ["N", 0.6667, 0.8333, 0.0684], ["N", 0.5, 0.0, 0.0684], ["N", 0.6667, 0.3333, 0.0684], ["N", 0.8333, 0.6667, 0.0684], ["N", 0.8333, 0.1667, 0.0684], ["Ga", 0.0, 0.5, 0.1098], ["Ga", 0.1667, 0.8333, 0.1098], ["Ga", 0.0, 0.0, 0.1098], ["Ga", 0.1667, 0.3333, 0.1098], ["Ga", 0.3333, 0.6667, 0.1098], ["Ga", 0.3333, 0.1667, 0.1098], ["Ga", 0.5, 0.5, 0.1098], ["Ga", 0.6667, 0.8333, 0.1098], ["Ga", 0.5, 0.0, 0.1098], ["Ga", 0.6667, 0.3333, 0.1098], ["Ga", 0.8333, 0.6667, 0.1098], ["Ga", 0.8333, 0.1667, 0.1098], ["N", 0.1667, 0.6667, 0.1233], ["N", 0.3333, 1.0, 0.1233], ["N", 0.1667, 0.1667, 0.1233], ["N", 0.3333, 0.5, 0.1233], ["N", 0.5, 0.8333, 0.1233], ["N", 0.5, 0.3333, 0.1233], ["N", 0.6667, 0.6667, 0.1233], ["N", 0.8333, 1.0, 0.1233], ["N", 0.6667, 0.1667, 0.1233], ["N", 0.8333, 0.5, 0.1233], ["N", 0.0, 0.8333, 0.1233], ["N", 1.0, 0.3333, 0.1233], ["Ga", 0.1667, 0.6667, 0.1646], ["Ga", 0.3333, 1.0, 0.1646], ["Ga", 0.1667, 0.1667, 0.1646], ["Ga", 0.3333, 0.5, 0.1646], ["Ga", 0.5, 0.8333, 0.1646], ["Ga", 0.5, 0.3333, 0.1646], ["Ga", 0.6667, 0.6667, 0.1646], ["Ga", 0.8333, 1.0, 0.1646], ["Ga", 0.6667, 0.1667, 0.1646], ["Ga", 0.8333, 0.5, 0.1646], ["Ga", 0.0, 0.8333, 0.1646], ["Ga", 1.0, 0.3333, 0.1646], ["N", 0.0, 0.5, 0.1782], ["N", 0.1667, 0.8333, 0.1782], ["N", 0.0, 0.0, 0.1782], ["N", 0.1667, 0.3333, 0.1782], ["N", 0.3333, 0.6667, 0.1782], ["N", 0.3333, 0.1667, 0.1782], ["N", 0.5, 0.5, 0.1782], ["N", 0.6667, 0.8333, 0.1782], ["N", 0.5, 0.0, 0.1782], ["N", 0.6667, 0.3333, 0.1782], ["N", 0.8333, 0.6667, 0.1782], ["N", 0.8333, 0.1667, 0.1782], ["Ga", 0.0, 0.5, 0.2195], ["Ga", 0.1667, 0.8333, 0.2195], ["Ga", 0.0, 0.0, 0.2195], ["Ga", 0.1667, 0.3333, 0.2195], ["Ga", 0.3333, 0.6667, 0.2195], ["Ga", 0.3333, 0.1667, 0.2195], ["Ga", 0.5, 0.5, 0.2195], ["Ga", 0.6667, 0.8333, 0.2195], ["Ga", 0.5, 0.0, 0.2195], ["Ga", 0.6667, 0.3333, 0.2195], ["Ga", 0.8333, 0.6667, 0.2195], ["Ga", 0.8333, 0.1667, 0.2195], ["N", 0.1667, 0.6667, 0.233], ["N", 0.3333, 1.0, 0.233], ["N", 0.1667, 0.1667, 0.233], ["N", 0.3333, 0.5, 0.233], ["N", 0.5, 0.8333, 0.233], ["N", 0.5, 0.3333, 0.233], ["N", 0.6667, 0.6667, 0.233], ["N", 0.8333, 1.0, 0.233], ["N", 0.6667, 0.1667, 0.233], ["N", 0.8333, 0.5, 0.233], ["N", 0.0, 0.8333, 0.233], ["N", 1.0, 0.3333, 0.233], ["H", 0.3333, 1.0, 0.2546], ["H", 0.1667, 0.1667, 0.2546], ["H", 0.3333, 0.5, 0.2546], ["H", 0.5, 0.8333, 0.2546], ["H", 0.6667, 0.6667, 0.2546], ["H", 0.6667, 0.1667, 0.2546], ["H", 0.8333, 0.5, 0.2546], ["H", 0.0, 0.8333, 0.2546], ["H", 1.0, 0.3333, 0.2546], ["O", 0.9808, 0.9706, 0.6342], ["O", 0.1819, 0.8951, 0.7556], ["O", 0.455, 0.8714, 0.7594], ["O", 0.1514, 0.2996, 0.6319], ["O", 0.0112, 0.9294, 0.9043], ["O", 0.8361, 0.1197, 0.8993], ["Y", 0.6319, 0.6383, 0.658], ["Y", 0.8513, 0.9666, 0.9283], ["O", 0.7142, 0.997, 0.703], ["Y", 0.8182, 0.0067, 0.6577], ["O", 0.4417, 0.0912, 0.799], ["O", 0.9951, 0.5091, 0.9603], ["Y", 0.6551, 0.8451, 0.8561], ["O", 0.9535, 0.5862, 0.6876], ["O", 0.1737, 0.344, 0.9644], ["O", 0.7092, 0.4583, 0.8056], ["O", 0.6756, 0.8133, 0.7478], ["Y", 0.9675, 0.4816, 0.8659], ["O", 0.9729, 0.1282, 0.7471], ["Y", 0.5497, 0.3039, 0.7717], ["Y", 0.3118, 0.518, 0.8231], ["O", 0.6024, 0.4422, 0.6853], ["O", 0.098, 0.4415, 0.6809], ["B", 0.269, 0.4593, 0.9512], ["Y", 0.6345, 0.1373, 0.8234], ["Y", 0.2855, 0.1426, 0.8325], ["O", 0.3342, 0.4467, 0.9275], ["Y", 0.0788, 0.2763, 0.7103], ["O", 0.8487, 0.1876, 0.6352], ["O", 0.3914, 0.3491, 0.8053], ["Y", 0.121, 0.5916, 0.7125], ["O", 0.3071, 0.5987, 0.9605], ["O", 0.7081, 0.9876, 0.8143], ["O", 0.5148, 0.2396, 0.8499], ["O", 0.9432, 0.7634, 0.7411], ["O", 0.6136, 0.4829, 0.7452], ["O", 0.3135, 0.798, 0.7019], ["O", 0.4694, 0.6221, 0.6919], ["O", 0.7641, 0.2483, 0.7837], ["Y", 0.3448, 0.8718, 0.6554], ["Y", 0.9961, 0.8265, 0.8654], ["Y", 0.7797, 0.5713, 0.7147], ["O", 0.1744, 0.8649, 0.6327], ["O", 0.6666, 0.324, 0.9582], ["O", 0.8719, 0.9164, 0.849], ["Y", 0.1611, 0.6619, 0.9277], ["O", 0.3418, 0.6841, 0.9032], ["B", 0.8026, 0.1959, 0.8823], ["O", 0.4059, 0.4838, 0.8625], ["O", 0.1084, 0.3597, 0.7996], ["O", 0.1756, 0.5282, 0.8548], ["O", 0.3498, 0.1914, 0.6289], ["O", 0.0092, 0.5664, 0.6294], ["Y", 0.3583, 0.037, 0.7255], ["Y", 0.7552, 0.1563, 0.7412], ["O", 0.6655, 0.8405, 0.959], ["Y", 0.2967, 0.7843, 0.8658], ["Y", 0.8773, 0.9211, 0.725], ["O", 0.6784, 0.7967, 0.9002], ["Y", 0.5668, 0.4693, 0.8391], ["O", 0.9964, 0.0697, 0.6889], ["Y", 0.1748, 0.1305, 0.6561], ["O", 0.0664, 0.6832, 0.886], ["O", 0.7933, 0.6483, 0.6295], ["O", 0.5757, 0.1779, 0.7349], ["O", 0.0108, 0.988, 0.9601], ["B", 0.8244, 0.5269, 0.8224], ["O", 0.8167, 0.7562, 0.6884], ["Y", 0.4796, 0.3381, 0.9417], ["O", 0.31, 0.9219, 0.9029], ["Y", 0.5165, 0.2442, 0.6561], ["O", 0.3467, 0.2195, 0.7451], ["O", 0.3327, 0.1618, 0.9642], ["O", 0.6606, 0.829, 0.635], ["Y", 0.9769, 0.4282, 0.7794], ["O", 0.5389, 0.5365, 0.9628], ["O", 0.328, 0.6845, 0.6339], ["Y", 0.9679, 0.1217, 0.8297], ["O", 0.5296, 0.9685, 0.8598], ["O", 0.8421, 0.229, 0.854], ["O", 0.1501, 0.2139, 0.8572], ["O", 0.7342, 0.2632, 0.8944], ["O", 0.5118, 0.0416, 0.6345], ["Y", 0.9037, 0.3946, 0.6544], ["O", 0.4686, 0.4914, 0.6317], ["Y", 0.5806, 0.8102, 0.7882], ["Y", 0.4944, 0.1163, 0.888], ["O", 0.948, 0.529, 0.8178], ["O", 0.5697, 0.6687, 0.8228], ["O", 0.9371, 0.3642, 0.7321], ["O", 0.1108, 0.0872, 0.8041], ["O", 0.0677, 0.6476, 0.757], ["Y", 0.1896, 0.244, 0.7719], ["O", 0.8119, 0.5794, 0.8487], ["O", 0.1852, 0.8283, 0.9592], ["O", 0.269, 0.3125, 0.6852], ["O", 0.7062, 0.3481, 0.6325], ["O", 0.3784, 0.2014, 0.9077], ["Y", 0.1972, 0.0031, 0.9307], ["O", 0.2034, 0.9053, 0.84], ["O", 0.8438, 0.1491, 0.9606], ["O", 0.0386, 0.4296, 0.9066], ["O", 0.3609, 0.7389, 0.8152], ["B", 0.0607, 0.7697, 0.7514], ["Y", 0.2897, 0.4874, 0.6547], ["Y", 0.3016, 0.8718, 0.7922], ["O", 0.3384, 0.0657, 0.6815], ["Y", 0.5187, 0.8096, 0.7177], ["O", 0.2427, 0.4236, 0.7393], ["Y", 0.9729, 0.7414, 0.6529], ["Y", 0.4294, 0.4253, 0.7173], ["Y", 0.8586, 0.3167, 0.9363], ["Y", 0.2148, 0.396, 0.8863], ["Y", 0.5098, 0.6839, 0.9291]]}, "structure_after_r2scan": {"lattice_angstrom": [[9.567, 5.524, 0.0], [-9.567, 5.524, 0.0], [0.0, 0.0, 47.326]], "sites_fractional": [["Ga", 0.004, 0.5125, 0.5915], ["Ga", 0.1693, 0.8388, 0.5927], ["Ga", 0.9966, 0.9942, 0.5937], ["Ga", 0.1627, 0.3261, 0.5933], ["Ga", 0.3326, 0.6694, 0.5942], ["Ga", 0.3384, 0.1707, 0.5916], ["Ga", 0.494, 0.4976, 0.5925], ["Ga", 0.663, 0.8312, 0.595], ["Ga", 0.5052, 0.0076, 0.5952], ["Ga", 0.6737, 0.3375, 0.5939], ["Ga", 0.825, 0.6622, 0.5906], ["Ga", 0.8352, 0.171, 0.5947], ["N", 0.1719, 0.6747, 0.5787], ["N", 0.3374, 0.0027, 0.5794], ["N", 0.1647, 0.1609, 0.5792], ["N", 0.3271, 0.499, 0.5797], ["N", 0.5005, 0.8372, 0.5809], ["N", 0.5062, 0.3373, 0.5792], ["N", 0.6602, 0.6669, 0.5788], ["N", 0.8321, 0.0009, 0.581], ["N", 0.6698, 0.1691, 0.5799], ["N", 0.8331, 0.5009, 0.5779], ["N", 0.9978, 0.8301, 0.5794], ["N", 0.0005, 0.3383, 0.5804], ["Ga", 0.168, 0.6681, 0.5379], ["Ga", 0.3345, 0.0001, 0.5383], ["Ga", 0.1662, 0.1657, 0.5382], ["Ga", 0.3321, 0.5001, 0.5385], ["Ga", 0.5002, 0.8342, 0.5392], ["Ga", 0.5017, 0.3344, 0.5382], ["Ga", 0.6652, 0.6671, 0.538], ["Ga", 0.8328, 0.0001, 0.5391], ["Ga", 0.6669, 0.1667, 0.5387], ["Ga", 0.8327, 0.4994, 0.5375], ["Ga", 0.0002, 0.8333, 0.5381], ["Ga", 0.9999, 0.3337, 0.5387], ["N", 0.0, 0.5, 0.5245], ["N", 0.1667, 0.8333, 0.5245], ["N", 0.0, 0.0, 0.5245], ["N", 0.1667, 0.3333, 0.5245], ["N", 0.3333, 0.6667, 0.5245], ["N", 0.3333, 0.1667, 0.5245], ["N", 0.5, 0.5, 0.5245], ["N", 0.6667, 0.8333, 0.5245], ["N", 0.5, 0.0, 0.5245], ["N", 0.6667, 0.3333, 0.5245], ["N", 0.8333, 0.6667, 0.5245], ["N", 0.8333, 0.1667, 0.5245], ["Ga", 0.0, 0.5, 0.4831], ["Ga", 0.1667, 0.8333, 0.4831], ["Ga", 0.0, 0.0, 0.4831], ["Ga", 0.1667, 0.3333, 0.4831], ["Ga", 0.3333, 0.6667, 0.4831], ["Ga", 0.3333, 0.1667, 0.4831], ["Ga", 0.5, 0.5, 0.4831], ["Ga", 0.6667, 0.8333, 0.4831], ["Ga", 0.5, 0.0, 0.4831], ["Ga", 0.6667, 0.3333, 0.4831], ["Ga", 0.8333, 0.6667, 0.4831], ["Ga", 0.8333, 0.1667, 0.4831], ["N", 0.1667, 0.6667, 0.4696], ["N", 0.3333, 1.0, 0.4696], ["N", 0.1667, 0.1667, 0.4696], ["N", 0.3333, 0.5, 0.4696], ["N", 0.5, 0.8333, 0.4696], ["N", 0.5, 0.3333, 0.4696], ["N", 0.6667, 0.6667, 0.4696], ["N", 0.8333, 1.0, 0.4696], ["N", 0.6667, 0.1667, 0.4696], ["N", 0.8333, 0.5, 0.4696], ["N", 0.0, 0.8333, 0.4696], ["N", 1.0, 0.3333, 0.4696], ["Ga", 0.1667, 0.6667, 0.4282], ["Ga", 0.3333, 1.0, 0.4282], ["Ga", 0.1667, 0.1667, 0.4282], ["Ga", 0.3333, 0.5, 0.4282], ["Ga", 0.5, 0.8333, 0.4282], ["Ga", 0.5, 0.3333, 0.4282], ["Ga", 0.6667, 0.6667, 0.4282], ["Ga", 0.8333, 1.0, 0.4282], ["Ga", 0.6667, 0.1667, 0.4282], ["Ga", 0.8333, 0.5, 0.4282], ["Ga", 0.0, 0.8333, 0.4282], ["Ga", 1.0, 0.3333, 0.4282], ["N", 0.0, 0.5, 0.4147], ["N", 0.1667, 0.8333, 0.4147], ["N", 0.0, 0.0, 0.4147], ["N", 0.1667, 0.3333, 0.4147], ["N", 0.3333, 0.6667, 0.4147], ["N", 0.3333, 0.1667, 0.4147], ["N", 0.5, 0.5, 0.4147], ["N", 0.6667, 0.8333, 0.4147], ["N", 0.5, 0.0, 0.4147], ["N", 0.6667, 0.3333, 0.4147], ["N", 0.8333, 0.6667, 0.4147], ["N", 0.8333, 0.1667, 0.4147], ["Ga", 0.0, 0.5, 0.3733], ["Ga", 0.1667, 0.8333, 0.3733], ["Ga", 0.0, 0.0, 0.3733], ["Ga", 0.1667, 0.3333, 0.3733], ["Ga", 0.3333, 0.6667, 0.3733], ["Ga", 0.3333, 0.1667, 0.3733], ["Ga", 0.5, 0.5, 0.3733], ["Ga", 0.6667, 0.8333, 0.3733], ["Ga", 0.5, 0.0, 0.3733], ["Ga", 0.6667, 0.3333, 0.3733], ["Ga", 0.8333, 0.6667, 0.3733], ["Ga", 0.8333, 0.1667, 0.3733], ["N", 0.1667, 0.6667, 0.3598], ["N", 0.3333, 1.0, 0.3598], ["N", 0.1667, 0.1667, 0.3598], ["N", 0.3333, 0.5, 0.3598], ["N", 0.5, 0.8333, 0.3598], ["N", 0.5, 0.3333, 0.3598], ["N", 0.6667, 0.6667, 0.3598], ["N", 0.8333, 1.0, 0.3598], ["N", 0.6667, 0.1667, 0.3598], ["N", 0.8333, 0.5, 0.3598], ["N", 0.0, 0.8333, 0.3598], ["N", 1.0, 0.3333, 0.3598], ["H", 0.3333, 1.0, 0.3383], ["H", 0.1667, 0.1667, 0.3383], ["H", 0.3333, 0.5, 0.3383], ["H", 0.5, 0.8333, 0.3383], ["H", 0.6667, 0.6667, 0.3383], ["H", 0.6667, 0.1667, 0.3383], ["H", 0.8333, 0.5, 0.3383], ["H", 0.0, 0.8333, 0.3383], ["H", 1.0, 0.3333, 0.3383], ["Ga", 0.0001, 0.5002, 0.9986], ["Ga", 0.1676, 0.8295, 0.9972], ["Ga", 0.0012, 0.9992, 0.9971], ["Ga", 0.1642, 0.3302, 0.0022], ["Ga", 0.327, 0.6541, 0.9999], ["Ga", 0.3306, 0.1658, 0.0012], ["Ga", 0.5063, 0.5053, 0.0002], ["Ga", 0.6709, 0.8366, 0.9969], ["Ga", 0.499, 0.9979, 0.006], ["Ga", 0.6644, 0.3312, 0.9969], ["Ga", 0.8344, 0.6667, 0.0063], ["Ga", 0.837, 0.1611, 0.9971], ["N", 0.1672, 0.6646, 0.013], ["N", 0.3314, 0.9969, 0.0137], ["N", 0.1633, 0.163, 0.0142], ["N", 0.3363, 0.4971, 0.0147], ["N", 0.4969, 0.8272, 0.0117], ["N", 0.5023, 0.3342, 0.0131], ["N", 0.6706, 0.673, 0.0141], ["N", 0.8346, 0.9977, 0.0128], ["N", 0.6688, 0.1658, 0.0121], ["N", 0.8304, 0.4964, 0.013], ["N", 0.0041, 0.8328, 0.0129], ["N", 0.9961, 0.3321, 0.0133], ["Ga", 0.1665, 0.6665, 0.0542], ["Ga", 0.3315, 0.9994, 0.0553], ["Ga", 0.1655, 0.1658, 0.0549], ["Ga", 0.3337, 0.4994, 0.0553], ["Ga", 0.4997, 0.8306, 0.0547], ["Ga", 0.5008, 0.3338, 0.0543], ["Ga", 0.666, 0.6679, 0.0554], ["Ga", 0.834, 0.0, 0.0538], ["Ga", 0.6694, 0.1687, 0.0545], ["Ga", 0.833, 0.4979, 0.0549], ["Ga", 0.0023, 0.8356, 0.0547], ["Ga", 0.9989, 0.3329, 0.0544], ["N", 0.0, 0.5, 0.0684], ["N", 0.1667, 0.8333, 0.0684], ["N", 0.0, 0.0, 0.0684], ["N", 0.1667, 0.3333, 0.0684], ["N", 0.3333, 0.6667, 0.0684], ["N", 0.3333, 0.1667, 0.0684], ["N", 0.5, 0.5, 0.0684], ["N", 0.6667, 0.8333, 0.0684], ["N", 0.5, 0.0, 0.0684], ["N", 0.6667, 0.3333, 0.0684], ["N", 0.8333, 0.6667, 0.0684], ["N", 0.8333, 0.1667, 0.0684], ["Ga", 0.0, 0.5, 0.1098], ["Ga", 0.1667, 0.8333, 0.1098], ["Ga", 0.0, 0.0, 0.1098], ["Ga", 0.1667, 0.3333, 0.1098], ["Ga", 0.3333, 0.6667, 0.1098], ["Ga", 0.3333, 0.1667, 0.1098], ["Ga", 0.5, 0.5, 0.1098], ["Ga", 0.6667, 0.8333, 0.1098], ["Ga", 0.5, 0.0, 0.1098], ["Ga", 0.6667, 0.3333, 0.1098], ["Ga", 0.8333, 0.6667, 0.1098], ["Ga", 0.8333, 0.1667, 0.1098], ["N", 0.1667, 0.6667, 0.1233], ["N", 0.3333, 1.0, 0.1233], ["N", 0.1667, 0.1667, 0.1233], ["N", 0.3333, 0.5, 0.1233], ["N", 0.5, 0.8333, 0.1233], ["N", 0.5, 0.3333, 0.1233], ["N", 0.6667, 0.6667, 0.1233], ["N", 0.8333, 1.0, 0.1233], ["N", 0.6667, 0.1667, 0.1233], ["N", 0.8333, 0.5, 0.1233], ["N", 0.0, 0.8333, 0.1233], ["N", 1.0, 0.3333, 0.1233], ["Ga", 0.1667, 0.6667, 0.1646], ["Ga", 0.3333, 1.0, 0.1646], ["Ga", 0.1667, 0.1667, 0.1646], ["Ga", 0.3333, 0.5, 0.1646], ["Ga", 0.5, 0.8333, 0.1646], ["Ga", 0.5, 0.3333, 0.1646], ["Ga", 0.6667, 0.6667, 0.1646], ["Ga", 0.8333, 1.0, 0.1646], ["Ga", 0.6667, 0.1667, 0.1646], ["Ga", 0.8333, 0.5, 0.1646], ["Ga", 0.0, 0.8333, 0.1646], ["Ga", 1.0, 0.3333, 0.1646], ["N", 0.0, 0.5, 0.1782], ["N", 0.1667, 0.8333, 0.1782], ["N", 0.0, 0.0, 0.1782], ["N", 0.1667, 0.3333, 0.1782], ["N", 0.3333, 0.6667, 0.1782], ["N", 0.3333, 0.1667, 0.1782], ["N", 0.5, 0.5, 0.1782], ["N", 0.6667, 0.8333, 0.1782], ["N", 0.5, 0.0, 0.1782], ["N", 0.6667, 0.3333, 0.1782], ["N", 0.8333, 0.6667, 0.1782], ["N", 0.8333, 0.1667, 0.1782], ["Ga", 0.0, 0.5, 0.2195], ["Ga", 0.1667, 0.8333, 0.2195], ["Ga", 0.0, 0.0, 0.2195], ["Ga", 0.1667, 0.3333, 0.2195], ["Ga", 0.3333, 0.6667, 0.2195], ["Ga", 0.3333, 0.1667, 0.2195], ["Ga", 0.5, 0.5, 0.2195], ["Ga", 0.6667, 0.8333, 0.2195], ["Ga", 0.5, 0.0, 0.2195], ["Ga", 0.6667, 0.3333, 0.2195], ["Ga", 0.8333, 0.6667, 0.2195], ["Ga", 0.8333, 0.1667, 0.2195], ["N", 0.1667, 0.6667, 0.233], ["N", 0.3333, 1.0, 0.233], ["N", 0.1667, 0.1667, 0.233], ["N", 0.3333, 0.5, 0.233], ["N", 0.5, 0.8333, 0.233], ["N", 0.5, 0.3333, 0.233], ["N", 0.6667, 0.6667, 0.233], ["N", 0.8333, 1.0, 0.233], ["N", 0.6667, 0.1667, 0.233], ["N", 0.8333, 0.5, 0.233], ["N", 0.0, 0.8333, 0.233], ["N", 1.0, 0.3333, 0.233], ["H", 0.3333, 1.0, 0.2546], ["H", 0.1667, 0.1667, 0.2546], ["H", 0.3333, 0.5, 0.2546], ["H", 0.5, 0.8333, 0.2546], ["H", 0.6667, 0.6667, 0.2546], ["H", 0.6667, 0.1667, 0.2546], ["H", 0.8333, 0.5, 0.2546], ["H", 0.0, 0.8333, 0.2546], ["H", 1.0, 0.3333, 0.2546], ["O", 0.9838, 0.9692, 0.6331], ["O", 0.1801, 0.8674, 0.7567], ["O", 0.5117, 0.9372, 0.7493], ["O", 0.1566, 0.2937, 0.6315], ["O", 0.0102, 0.9365, 0.9034], ["O", 0.7977, 0.0799, 0.8912], ["Y", 0.6332, 0.6279, 0.6577], ["Y", 0.8484, 0.966, 0.9264], ["O", 0.7165, 0.9877, 0.701], ["Y", 0.8219, 0.0003, 0.6568], ["O", 0.4506, 0.0906, 0.7959], ["O", 0.9918, 0.5121, 0.9604], ["Y", 0.6655, 0.8737, 0.8574], ["O", 0.9539, 0.5752, 0.6871], ["O", 0.1735, 0.3446, 0.9639], ["O", 0.7063, 0.4575, 0.8048], ["O", 0.6688, 0.8068, 0.7485], ["Y", 0.9685, 0.4887, 0.8643], ["O", 0.9938, 0.1124, 0.7483], ["Y", 0.5573, 0.303, 0.7692], ["Y", 0.3027, 0.5304, 0.8182], ["O", 0.6061, 0.4378, 0.6848], ["O", 0.0946, 0.4254, 0.6805], ["B", 0.2699, 0.4613, 0.9513], ["Y", 0.6334, 0.1542, 0.8219], ["Y", 0.2973, 0.22, 0.8421], ["O", 0.335, 0.4494, 0.9274], ["Y", 0.0776, 0.2609, 0.7111], ["O", 0.8494, 0.1815, 0.6344], ["O", 0.395, 0.3763, 0.8044], ["Y", 0.1195, 0.5749, 0.7121], ["O", 0.306, 0.5993, 0.9606], ["O", 0.7122, 0.0055, 0.8148], ["O", 0.5162, 0.2479, 0.8493], ["O", 0.9444, 0.7663, 0.7402], ["O", 0.6158, 0.4837, 0.7446], ["O", 0.3126, 0.7769, 0.7017], ["O", 0.468, 0.6074, 0.6906], ["O", 0.7471, 0.2482, 0.7801], ["Y", 0.3412, 0.8613, 0.656], ["Y", 0.99, 0.8265, 0.8645], ["Y", 0.7837, 0.5657, 0.7146], ["O", 0.1729, 0.8581, 0.6325], ["O", 0.6628, 0.3274, 0.9578], ["O", 0.8717, 0.917, 0.8467], ["Y", 0.154, 0.6617, 0.9285], ["O", 0.3343, 0.6754, 0.9038], ["B", 0.7894, 0.1889, 0.8802], ["O", 0.3886, 0.4492, 0.8578], ["O", 0.1002, 0.3516, 0.7996], ["O", 0.1862, 0.5544, 0.8532], ["O", 0.358, 0.1864, 0.6299], ["O", 0.0062, 0.5562, 0.6293], ["Y", 0.3689, 0.0225, 0.7274], ["Y", 0.7253, 0.1372, 0.7383], ["O", 0.6648, 0.8437, 0.9586], ["Y", 0.293, 0.7906, 0.8684], ["Y", 0.875, 0.9138, 0.7251], ["O", 0.6749, 0.7862, 0.8999], ["Y", 0.5791, 0.5093, 0.834], ["O", 0.9963, 0.0589, 0.6885], ["Y", 0.1763, 0.1223, 0.6561], ["O", 0.0595, 0.6838, 0.8879], ["O", 0.7975, 0.6454, 0.6289], ["O", 0.5849, 0.2032, 0.7276], ["O", 0.0044, 0.9855, 0.9593], ["B", 0.8245, 0.5226, 0.8208], ["O", 0.8177, 0.7474, 0.6879], ["Y", 0.4742, 0.3385, 0.9401], ["O", 0.3111, 0.9254, 0.9042], ["Y", 0.5186, 0.2304, 0.6587], ["O", 0.3495, 0.2077, 0.7464], ["O", 0.3318, 0.1631, 0.9632], ["O", 0.6634, 0.8224, 0.6344], ["Y", 0.9661, 0.4113, 0.7763], ["O", 0.5375, 0.5353, 0.9624], ["O", 0.3234, 0.6752, 0.6334], ["Y", 0.9659, 0.1288, 0.829], ["O", 0.5135, 0.9692, 0.8578], ["O", 0.837, 0.2453, 0.8537], ["O", 0.1208, 0.2323, 0.8617], ["O", 0.7263, 0.2518, 0.8961], ["O", 0.5091, 0.0283, 0.6346], ["Y", 0.9023, 0.3859, 0.6547], ["O", 0.468, 0.4914, 0.6307], ["Y", 0.575, 0.8362, 0.7865], ["Y", 0.4919, 0.1213, 0.8865], ["O", 0.9409, 0.5126, 0.8162], ["O", 0.5571, 0.6931, 0.8248], ["O", 0.9348, 0.3405, 0.731], ["O", 0.1355, 0.1068, 0.8109], ["O", 0.0332, 0.6179, 0.7526], ["Y", 0.1978, 0.2377, 0.7727], ["O", 0.8204, 0.5882, 0.8463], ["O", 0.1817, 0.8294, 0.9591], ["O", 0.2698, 0.3012, 0.6852], ["O", 0.7021, 0.3382, 0.6328], ["O", 0.3684, 0.2031, 0.9052], ["Y", 0.1926, 0.0035, 0.9302], ["O", 0.1883, 0.8817, 0.8415], ["O", 0.8411, 0.1531, 0.9587], ["O", 0.0317, 0.4309, 0.9059], ["O", 0.3477, 0.7395, 0.8017], ["B", 0.0514, 0.7528, 0.7504], ["Y", 0.2905, 0.4801, 0.6552], ["Y", 0.2737, 0.8904, 0.7991], ["O", 0.3389, 0.0458, 0.6828], ["Y", 0.525, 0.8009, 0.7152], ["O", 0.2449, 0.4128, 0.7396], ["Y", 0.9733, 0.7319, 0.6533], ["Y", 0.4308, 0.416, 0.7168], ["Y", 0.852, 0.3241, 0.9365], ["Y", 0.2202, 0.4251, 0.8862], ["Y", 0.5105, 0.686, 0.9297]]}, "definitions": "The barrier for holes is the channel's valence edge less the insulator's, and that for electrons is the insulator's conduction edge less the channel's. By our own rule, the glass's valence edge passes over one filled level for every 20 anions, which in oxides usually puts it 0.2 to 0.7 eV under the highest, and with nitrogen can put it further. Its conduction edge passes over up to as many empty levels that are spread over fewer than ten atoms.", "run_times": ["r²SCAN and HSE06 on the channel's crystal (4 atoms): 11 s on 16 vCPUs (Intel Xeon).", "melt, quench and vibrations of the glass with PET-MAD, 6 runs (100 atoms): 1,810 to 1,949 s each on 4 vCPUs (AMD EPYC).", "r²SCAN relaxation of the glass in the DFT code, 6 runs (100 atoms): 137 to 576 s each on 16 vCPUs (Intel Xeon).", "levels of the glass in the DFT code, once with HSE06 and twice with dielectric-dependent PBE0, 6 runs (100 atoms): 255 to 721 s each on 16 vCPUs (Intel Xeon).", "melt and quench of the insulator on the channel with PET-MAD, 10 runs (282 atoms): 1,181 to 2,729 s each on 16 vCPUs (AMD EPYC).", "r²SCAN relaxation of the stack in the DFT code, 10 runs (372 atoms): 343 to 1,846 s each on 16 vCPUs (Intel Xeon)."]}